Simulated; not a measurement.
{"formula": "TlFeBr4", "space_group": "Pnna", "property": "relaxed structure and formation energy", "method": {"name": "r²SCAN+U+rVV10 (U = 2.5 eV on Fe)", "program": "our DFT code", "known_error": "On oxides and halides with a U in our tests, it missed measured formation enthalpies by 0.03 eV per atom and volumes by 2% on average. Its competing phases and elements may have used any of our builds. Put on one zero, their energies agreed within 0.13 meV per atom in nine of ten, but about one magnetic run in fifty ended in another state."}, "notes": ["A learned potential took the relaxation's first steps, and DFT finished it. No distortion of lower symmetry was looked for, except any that an order of spins or orbitals brings, so the crystal may be unstable against one.", "The values with spin–orbit coupling rest on a further run, with no atom moved and the spins started along c. All the others leave it out. In our tests on six compounds, our DFT code and VASP differed by 0.01 eV per atom on average in the coupling's effect on the formation energy.", "The hull is built from a list of measured and predicted phases of these elements, in the same method. Most of those were relaxed by a learned potential and then loosely by DFT, which in a few left the potential's cell as it was.", "The energies of the metals with a U, and of O₂, F₂ and Cl₂, each have a shift that is fitted to measured formation enthalpies.", "A label such as Br1 counts that element's sites, in the structure's order.", "The formation energy is relative to hcp Tl, Fe's fitted energy and solid Br₂.", "Our list of phases has no other structure of this formula, so none was compared.", "In our tests on five chlorides and bromides, the gap in r²SCAN with a U was up to 1.5 eV too narrow.", "r²SCAN+U+rVV10 can choose the wrong magnetic order, or give one to a crystal that really has none."], "structure": {"cell": {"a": 7.732, "b": 10.047, "c": 10.108}, "sites": [["Tl", "4d", 0.1695, 0.25, 0.25], ["Fe", "4c", 0.25, 0, 0.6819], ["Br", "8e", 0.0097, 0.0485, 0.8176], ["Br", "8e", 0.1644, 0.6819, 0.9497]], "relaxed_in": "r²SCAN+U+rVV10 (U = 2.5 eV on Fe)", "before_relaxation": {"source": "a measured one from the Crystallography Open Database", "space_group": "Pnna", "cell": {"a": 7.773, "b": 10.275, "c": 10.191}, "sites": [["Tl", "4d", 0.1708, 0.25, 0.25], ["Fe", "4c", 0.25, 0, 0.6828], ["Br", "8e", 0.01, 0.0458, 0.8183], ["Br", "8e", 0.1679, 0.6798, 0.9473]]}}, "values": {"formation_energy_eV_per_atom": -0.773, "energy_above_hull_meV_per_atom": 6, "band_gap_eV": 2.0, "gap_is_direct": true, "least_direct_gap_eV": 2.0, "density_g_per_cm3": 4.91, "volume_Å3_per_atom": 32.72, "magnetic_order": "antiferromagnetic", "kind_of_order_is_decided_in_this_method": true, "net_moment_μB_per_formula_unit": 0.0, "formation_energy_with_spin_orbit_eV_per_atom": -0.741, "band_gap_with_spin_orbit_eV": 1.96, "dimensions_of_bonding": 3, "is_polar": false, "nearest_neighbours_Å": {"Fe–Br": 2.36, "Tl–Br": 3.35}, "neighbours": {"Tl": "8 Br (2 at 3.35, 4 at 3.37 and 2 at 3.39 Å) [TlBr₈ triangular dodecahedron]", "Fe": "4 Br at 2.36 Å [FeBr₄ tetrahedron, angles 105 to 113°]", "Br1": "1 Fe at 2.36 Å and 2 Tl at 3.37 and 3.39 Å", "Br2": "1 Fe at 2.36 Å and 2 Tl at 3.35 and 3.37 Å"}, "lowest_mixture_of_other_formulas": [{"formula": "TlFeBr3", "space_group": "Pnma", "share_of_atoms": 0.417, "formation_energy_eV_per_atom": -0.907, "structure_is_from": "the Materials Project"}, {"formula": "TlBr3", "space_group": "C2/m", "share_of_atoms": 0.333, "formation_energy_eV_per_atom": -0.577, "structure_is_by_analogy": true}, {"formula": "FeBr2", "space_group": "P-3m1", "share_of_atoms": 0.25, "formation_energy_eV_per_atom": -0.838, "structure_is_from": "the Materials Project"}], "energy_above_that_mixture_meV_per_atom": 6}, "measured": ["Measured at an unlisted temperature: a = 7.773 Å, b = 10.275 Å and c = 10.191 Å (Zeitschrift für Kristallographie 210, 689, 1995; COD 8103981). The relaxed volume is 3.5% smaller. In the measured cell, the relaxed fractional coordinates put every atom within 0.05 Å of its measured place.", "Measured: volume 33.91 Å³/atom (diffraction)."], "notes_on_the_results": {"notes": ["Through its 8 Br, Tl shares edges with 2 Tl and 2 Fe, and corners with 4 Tl and 4 Fe. Through its 4 Br, Fe shares edges with 2 Tl, and corners with 4 Tl.", "Occupations of the d shells' natural orbitals, out of 1 for each spin, with U = 2.5 eV on Fe: Fe, majority 1.00 × 5 and minority 0.28, 0.27, 0.25, 0.13, 0.12.", "The band gap is direct, at the zone-boundary point k = (0, 0.5, 0). Here k is in the reciprocal axes of the conventional cell."]}, "run_times": {"relaxation_and_ground_state": ["Our DFT code, r²SCAN+U+rVV10 single point, 12 runs (spin-polarised): from 11 s (24 atoms, 3×3×3 k-mesh, light settings) to 18 s (48 atoms, 8 k-points, light settings) on 16 vCPUs (AMD EPYC), summing to 3.2 min.", "Our DFT code, r²SCAN+U+rVV10 single point (24 atoms, 3×3×3 k-mesh, light settings): 20 s on 4 vCPUs (AMD EPYC).", "Our DFT code, r²SCAN+U+rVV10 relaxation, 3 runs (24 atoms, spin-polarised): from 22 s (54 k-points, 2 steps) to 55 s (54 k-points, 4 steps) on 16 vCPUs (AMD EPYC), summing to 1.9 min.", "Our DFT code, r²SCAN+U+rVV10 single point with band energies, 3 runs (24 atoms, spin-polarised): from 19 s (12 k-points, bands at 14 k-points) to 57 s (54 k-points, bands at 60 k-points) on 16 vCPUs (AMD EPYC), summing to 1.9 min.", "Our DFT code, r²SCAN+U+rVV10+SOC single point with band energies (24 atoms, 12 k-points, bands at 14 k-points): 5.5 min on 16 vCPUs (AMD EPYC).", "Together these used 3.4 vCPU-hours."]}}